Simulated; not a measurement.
{"formula": "Ce6C2NCl3", "space_group": "C2/m", "property": "relaxed structure and formation energy", "method": {"name": "r²SCAN", "program": "dft", "known_error": "On compounds other than oxides and halides in our tests, it missed measured formation enthalpies by 0.06 eV per atom and volumes by 1.6% on average. Its competing phases and elements may have used any of our builds. Put on one zero, their energies agreed within 0.13 meV per atom in nine of ten, but about one magnetic run in fifty ended in another state."}, "notes": ["A learned potential took the relaxation's first steps, and DFT finished it. No distortion of lower symmetry was looked for, except any that an order of spins or orbitals brings, so the crystal may be unstable against one.", "The hull is built from a list of measured and predicted phases of these elements, in the same method. Most of those were relaxed by a learned potential and then loosely by DFT, which in a few left the potential's cell as it was.", "The states at the Fermi level are averaged over about 0.1 eV.", "A label such as Ce1 counts that element's sites, in the structure's order.", "The formation energy is relative to fcc Ce, graphite, N₂ molecules and Cl₂ molecules.", "Our list of phases has no other structure of this formula, so none was compared.", "r²SCAN leaves the 4f electron of trivalent Ce at the Fermi level, which can make an insulator a metal. A partly filled 4f shell has several states in r²SCAN, and a calculation can end in one that is up to 0.1 eV per atom above the lowest.", "r²SCAN can give a metal moments that are too large, or that the real one lacks, and can choose the wrong order.", "The moment on Ce is the spin alone, without the orbital moment, which opposes the spin and is usually larger."], "values": {"formation_energy_eV_per_atom": -1.441, "energy_above_hull_meV_per_atom": 0, "cohesive_energy_eV_per_atom": 5.42, "band_gap_eV": 0.0, "states_at_fermi_level_per_eV_per_atom": 0.77, "unenhanced_sommerfeld_coefficient_mJ_per_K2_per_mol_of_atoms": 1.81, "density_g_per_cm3": 6.35, "volume_Å3_per_atom": 21.46, "magnetic_order": "antiferromagnetic", "kind_of_order_is_decided_in_this_method": true, "net_moment_μB_per_formula_unit": 0.0, "dimensions_of_bonding": 3, "is_polar": false, "nearest_neighbours_Å": {"Ce–N": 2.53, "Ce–C": 2.56, "Ce–Cl": 3.07}, "neighbours": {"Ce1": "1 N at 2.54 Å, 2 C at 2.56 Å, 3 Cl (2 at 3.08 and 1 at 3.09 Å) and 9 Ce at 3.47 to 3.75 Å [CeNC₂Cl₃ octahedron, angles 75 to 95°]", "Ce2": "1 N at 2.53 Å, 2 C at 2.56 Å, 3 Cl at 3.07 Å and 9 Ce at 3.47 to 3.75 Å [CeNC₂Cl₃ octahedron, angles 74 to 96°]", "C": "6 Ce at 2.56 Å", "N": "6 Ce (4 at 2.53 and 2 at 2.54 Å)", "Cl1": "6 Ce (4 at 3.07 and 2 at 3.09 Å)", "Cl2": "6 Ce (4 at 3.07 and 2 at 3.08 Å)"}, "lowest_mixture_of_other_formulas": [{"formula": "Ce8C3NCl4", "space_group": "R-3m", "share_of_atoms": 0.667, "formation_energy_eV_per_atom": -1.391, "structure_is_from": "Alexandria"}, {"formula": "Ce4CNCl2", "space_group": "P2/m", "share_of_atoms": 0.333, "formation_energy_eV_per_atom": -1.535, "structure_is_from": "Alexandria"}], "energy_above_that_mixture_meV_per_atom": -2}, "structure": {"cell": {"a": 6.459, "b": 11.183, "c": 7.449, "beta": 106.81}, "sites": [["Ce", "4i", 0.2665, 0, 0.8076], ["Ce", "8j", 0.2289, 0.165, 0.1918], ["C", "4g", 0, 0.3335, 0], ["N", "2a", 0, 0, 0], ["Cl", "2d", 0, 0.5, 0.5], ["Cl", "4h", 0, 0.1692, 0.5]], "relaxed_in": "r²SCAN", "before_relaxation": {"source": "a calculated one from the Alexandria database", "space_group": "C2/m", "cell": {"a": 6.316, "b": 10.94, "c": 7.395, "beta": 106.54}, "sites": [["Ce", "4i", 0.2653, 0, 0.8048], ["Ce", "8j", 0.2299, 0.1651, 0.1945], ["C", "4g", 0, 0.3336, 0], ["N", "2a", 0, 0, 0], ["Cl", "2d", 0, 0.5, 0.5], ["Cl", "4h", 0, 0.1691, 0.5]]}}, "notes_on_the_results": {"notes": ["Through its 2 C, 1 N and 3 Cl, each Ce shares edges with 12 Ce, and corners with 6 Ce (Ce–N/C/Cl–Ce 178 to 180°).", "The relaxed crystal is itself among the listed phases, one from Alexandria."]}, "run_times": {"relaxation_and_ground_state": ["The learned potential PET-MAD, first guess at the structure, which DFT may not use (12 atoms): 11 s on 4 vCPUs (AMD EPYC).", "r²SCAN single point, 2 runs (12 atoms): 26 s (180 k-points, light settings) and 30 s (36 k-points, spin-polarised) on 4 vCPUs (Intel Xeon).", "r²SCAN single point, 31 runs (spin-polarised): from 13 s (24 atoms, 90 k-points, light settings) to 2.5 min (12 atoms, 360 k-points) on 16 vCPUs, summing to 19 min.", "r²SCAN relaxation, 3 runs (spin-polarised): from 43 s (24 atoms, 90 k-points, 4 steps) to 4.5 min (12 atoms, 360 k-points, 4 steps) on 16 vCPUs (Intel Xeon), summing to 6.0 min.", "r²SCAN single point with band energies (24 atoms, 180 k-points, bands at 150 k-points, spin-polarised): 2.4 min on 16 vCPUs (Intel Xeon).", "Together these used 7.4 vCPU-hours."]}}